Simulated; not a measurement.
{"formula": "CaHPO4·2H2O", "space_group": "Cc", "property": "spontaneous polarisation and its reversal", "method": {"name": "r²SCAN+rVV10, by the Berry phase along a path from a relaxed non-polar structure, at 0 K", "program": "The DFT code, with our own scripts for that structure, the path, the branch and the barrier", "known_error": "In our only test against measurement of a route that moves protons, the tilting of thiourea's molecules, the polarisation was 1.9 times the measured one, and in ice a route that passes them between molecules gave one opposite to the molecules' own dipoles."}, "notes": ["The polarisation is the change from the reference, a non-polar structure halfway to the reversed crystal, on the one branch that the Berry phase follows over 7 points of a path from there to the crystal, which are interpolated and not relaxed. It is the charge that this route carries, and one that moves other atoms, or turns whole molecules, can give another size or the opposite sign.", "Protons move on this route. One that turns whole molecules or groups right over isn't tried, and may be far easier, with a polarisation of another size or the opposite sign.", "The components add as vectors along the cell's oblique axes, and so aren't projections.", "The reference was relaxed with its symmetry held, and is given with its own axes, origin and order of sites.", "The ideal field comes from the path's steepest slope of the energy against the polarisation, with the whole crystal turning over at once. Real crystals switch at far lower fields, by moving the walls between domains, if they don't break down first.", "The remaining notes are on the crystal's structure and ground state.", "The gap in r²SCAN+rVV10 is typically 20 to 30% too narrow, by our tests."], "caution": "Some of these results are doubtful; see the notes after them.", "values": {"spontaneous_polarisation_μC_per_cm2": 25.8, "switching_barrier_upper_bound_meV_per_atom": 66.0, "polar_well_depth_upper_bound_meV_per_atom": 31.4, "ideal_switching_field_upper_bound_MV_per_cm": 359, "its_components_along_the_axes_μC_per_cm2": {"a": 12.2, "c": -17.5}, "quanta_between_branches_μC_per_cm2": {"a": 42.3, "c": 38.9}, "shifts_along_the_polarisation_Å": {"Ca": 0.11, "H1": 0.09, "H2": 0.43, "H3": 0.15, "H4": -0.44, "H5": 0.37, "P": 0.09, "O1": 0.18, "O2": -0.11, "O3": 0.04, "O4": -0.33, "O5": -0.06, "O6": 0.28}, "reference_band_gap_eV": 6.12, "reference_energy_above_the_crystal_meV_per_atom": 31.4, "reference_structure": {"space_group": "C2/c", "cell": {"a": 6.307, "b": 15.528, "c": 5.581, "beta": 122.5}, "sites": [["Ca", "4e", 0, 0.1711, 0.25], ["H", "4e", 0, 0.4281, 0.25], ["H", "8f", 0.2401, 0.0076, 0.6076], ["H", "8f", 0.243, 0.4049, 0.1422], ["P", "4e", 0, 0.6732, 0.25], ["O", "8f", 0.0802, 0.2776, 0.5796], ["O", "8f", 0.2283, 0.4307, 0.3715], ["O", "8f", 0.2327, 0.3871, 0.9494]]}}, "structure": {"cell": {"a": 6.279, "b": 15.057, "c": 5.773, "beta": 119.43}, "sites": [["Ca", "4a", 0, 0.171, 0], ["H", "4a", 0.0973, 0.4341, 0.0972], ["H", "4a", 0.2435, 0.0867, 0.5341], ["H", "4a", 0.2494, 0.0079, 0.3588], ["H", "4a", 0.2663, 0.4874, 0.753], ["H", "4a", 0.2919, 0.3296, 0.8895], ["P", "4a", 0.4823, 0.1771, 0.9857], ["O", "4a", 0.0731, 0.2822, 0.3099], ["O", "4a", 0.2199, 0.3683, 0.7276], ["O", "4a", 0.2475, 0.0732, 0.3688], ["O", "4a", 0.2622, 0.4482, 0.2377], ["O", "4a", 0.2879, 0.1059, 0.8517], ["O", "4a", 0.387, 0.2472, 0.1061]], "relaxed_in": "r²SCAN+rVV10", "starting_structure": "a measured one, of the deuterated compound, from the Crystallography Open Database"}, "ground_state": {"method": "r²SCAN+rVV10", "program": "dft", "energy_above_hull_meV_per_atom": 0, "magnetic_order": "none"}, "notes_on_the_results": {"notes": ["The shifts of the crystal's sites run from the reference to the crystal, and are measured from the mean of the O atoms. The largest shift in any direction is 1.20 Å, of H.", "The path has a hump, 44% of the way from the crystal to the reference. It may be far smaller or absent on a better path, and another route could be easier. Without the hump, the barrier would be the reference's own height.", "The path has a gap at every point that was calculated.", "Another reference, in space group C2/c, lies 120 meV per atom above the crystal. Its unrelaxed path's barrier is 134 meV per atom. By that route the polarisation would be 26.4 μC/cm² along [−1 0 −0.63], since other atoms end in other places, and so more or less charge is carried across the crystal."]}, "run_times": {"this_property": ["r²SCAN+rVV10 relaxation, 6 runs (26 atoms): from 5 s (40 k-points, 2 steps) to 16 s (40 k-points, 14 steps) on 16 vCPUs (AMD EPYC), summing to 75 s.", "r²SCAN+rVV10 single point with band energies, 5 runs (26 atoms): from 5 s (48 k-points, bands at 15 k-points) to 11 s (40 k-points, bands at 98 k-points) on 16 vCPUs (AMD EPYC), summing to 42 s.", "r²SCAN+rVV10 single point with Berry-phase polarisation, 13 runs (26 atoms, 5×5×5 k-mesh): 26 to 37 s each on 16 vCPUs (AMD EPYC), summing to 7.0 min.", "Together these used 2.4 vCPU-hours."]}}